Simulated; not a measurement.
{"formula": "Cu3TaS4", "space_group": "P-43m", "property": "quasiparticle band gap", "method": {"name": "G₀W₀ from r²SCAN with the DFT code's correction for the incomplete basis, without phonons or spin–orbit coupling, but for the values that name the coupling", "program": "The DFT code, with the basis correction from", "known_error": "In our tests on 40 compounds of Cu, G₀W₀ from r²SCAN with the basis correction and the self-energy's diagonal alone missed 26 measured band gaps by 0.3 eV on average (by 14% in the median) and by 0.8 at worst, and was too wide in 6 and too narrow in 20. It lay from 0.19 eV below to 0.78 eV above the 14 measured optical gaps, which excitons can lower, and differed from them by 7% in the median. Spin–orbit coupling was included in those tests."}, "notes": ["For the gap with spin–orbit coupling, each band edge is moved as the coupling moves it in r²SCAN.", "Excitons absorb light below this gap: by some tens of meV in a covalent semiconductor, by up to several tenths of an eV in an oxide, and by 1 to 4 eV where molecular ions or separate groups, such as NO₂⁻ or VO₄³⁻, hold them."], "structure": {"cell": {"a": 5.493}, "sites": [["Cu", "3c", 0, 0.5, 0.5], ["Ta", "1b", 0.5, 0.5, 0.5], ["S", "4e", 0.2576, 0.2576, 0.2576]], "relaxed_in": "r²SCAN", "starting_structure": "a calculated one from the Materials Project"}, "values": {"band_gap_eV": 3.12, "gap_type": "indirect", "valence_top_at": "R", "conduction_bottom_at": "X", "least_direct_gap_eV": 3.56, "least_direct_gap_at": "X", "numerical_error_eV": 0.25, "quasiparticle_weight_at_valence_top": 0.72, "quasiparticle_weight_at_conduction_bottom": 0.76, "gap_between_the_same_states_in_r²SCAN_eV": 2.09, "gap_between_the_same_states_with_bare_exchange_eV": 10.9, "band_gap_with_spin_orbit_eV": 3.07, "least_direct_gap_with_spin_orbit_eV": 3.53}, "measured": ["Measured: band gap 2.75 eV (sulvanite).", "Measured: band gap 2.75 eV (powder, optical measurement)."], "ground_state": {"method": "r²SCAN", "program": "dft", "energy_above_hull_meV_per_atom": 0, "band_gap_eV": 2.09, "band_gap_with_spin_orbit_eV": 2.04, "magnetic_order": "none"}, "notes_on_the_results": {"notes": ["On 32 k-points, with the screening and the empty bands cut off at 100 eV, G₀W₀'s gap is an unconverged 2.89 eV between the final edge states. Extrapolating the mesh, from 16 and 32 points, changes that by +0.01 eV. The DFT code's own correction for the incomplete basis, taken from two further runs on that finer mesh, one without it and one with it and with the program's own choice of bands and screening cutoff, changes it by +0.23 eV. The numerical error is about ±0.25 eV, mostly from the basis. The basis's share of that error isn't measured for this crystal, but is taken as 40% of the correction, and at least 0.25 eV.", "The compact d levels of Cu converge very slowly with the basis in GW, so where they form a band edge, the gap rests on the DFT code's correction for that basis, and may be off by a few tenths of an eV.", "As is usual, this G₀W₀ takes only the self-energy's diagonal, and linearises the quasiparticle equation. The weights Z are from the runs without the basis correction.", "The DFT code gives the quasiparticle levels and their correction for the basis, and our own scripts extrapolate them in k-points and interpolate them onto a denser mesh of k-points."]}, "run_times": {"this_property": ["G₀W₀@r²SCAN quasiparticle energies with their ground state, 2 runs (8 atoms, 423 bands, 100 eV screening cutoff): 16 s (16 k-points) and 29 s (32 k-points) on 4 vCPUs (AMD EPYC).", "r²SCAN single point with band energies, 2 runs (8 atoms, 54 k-points): 6 s (bands at 3 k-points) and 6 s (bands at 1 k-point) on 4 vCPUs (AMD EPYC).", "G₀W₀@r²SCAN quasiparticle energies without the basis correction, with their ground state (8 atoms, 32 k-points, 423 bands, 100 eV screening cutoff): 47 s on 4 vCPUs (Intel Xeon).", "G₀W₀@r²SCAN quasiparticle energies with the basis correction, with their ground state (8 atoms, 32 k-points, 283 bands, 101 eV screening cutoff): 65 s on 4 vCPUs (Intel Xeon).", "r²SCAN+SOC single point with band energies (8 atoms, 54 k-points, with a search for the band edges over many further k-points): 10 s on 16 vCPUs (AMD EPYC).", "Together these used 14 vCPU-minutes."]}}